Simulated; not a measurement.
{"material": "amorphous Hf₀.₈La₀.₂O₁.₃₈N₀.₃₅ on 4H-SiC", "family": "amorphous insulators on GaN and silicon carbide", "design": {"channel": "4H-SiC", "host": "Hf", "guest": "La", "share": 0.2, "nitrogen": 0.2}, "what": "one periodic stack of amorphous Hf₀.₈La₀.₂O₁.₃₈N₀.₃₅ and 4H-SiC(0001), with two interfaces", "formula": "Hf28La7C120H24N15O56Si120", "method": "Quenched from the melt with the learned potential PET-MAD, and partly relaxed in r²SCAN with the channel's inner planes held. The barriers use this stack's line-up, HSE06 edges for the channel, and dielectric-dependent PBE0 edges for the vibrating glass. The channel is two mirrored halves, whose backs are capped with hydrogen and face each other across a gap.", "check_against_measurements": {"summary": "Barriers for holes were compared with 18 photoemission values from three groups, mostly of simple oxides on GaN. A change of insulator within one group's values was 0.63 eV off, against 1.03 eV for predicting no change, but among the metal oxides alone it was hardly better than predicting no change. Barriers for electrons failed the same check (1.6 eV off, no better than no change), and oxynitrides, the interface's own dipole and the other properties are unchecked.", "properties": {"barrier for holes": {"bar": "missed, with an error in a change of 0.63 eV, where 0.5 was allowed and predicting no change gives 1.03", "least_change_taken_as_resolved": "0.65 eV"}}, "failed": {"barrier for electrons": "an error in a change of 1.63 eV, against a bar of 0.50 and 1.60 for predicting no change"}}, "known_limit": "Against 12 measured cases on GaN and SiC, ten of this method's conduction edges were within about 0.8 eV, as often high as low. MgO's was about 3 eV too low, and that of an oxide of Al and Ti 1.5 eV too high. So a change in the barrier for electrons between insulators was no better than predicting none.", "caveats": ["By our own rule, a cell is partly crystallised if its cations' strongest Bragg peak is over half a perfect crystal's. Glassy ones have 0.15 to 0.4 of it, and some lie between.", "The hybrid's gaps of these glasses can miss those of real films by about 2 eV either way. Silica's is 9.9 eV against a measured 8.9 (Afanas'ev and Stesmans, 2000), and MgO's barriers on GaN are 2.3 eV for holes and 0.1 for electrons, against a measured 1.2 and 2.8 (Supardan and colleagues, 2019)."], "against_photoemission": "This very pair wasn't compared. In the check's HfO₂ on 4H-SiC, the insulator's conduction edge over the channel's valence edge is 0.23 eV above one group's measured value, and the barrier for holes is 0.57 eV above one group's measured value. Nitrogen moves the valence edge, and this design may miss by another amount.", "quench_ps": 13.8, "partly_crystallised": false, "strongest_bragg_peak_of_the_cations": 0.343, "barriers_ev": {"electrons": 0.394, "holes": 1.12}, "r2scan_gap_at_one_k_point_ev": 2.981, "largest_force_left_ev_angstrom": 0.078, "structure_from_learned_potential": {"lattice_angstrom": [[9.228, 5.328, 0.0], [-9.228, 5.328, 0.0], [0.0, 0.0, 44.437]], "sites_fractional": [["Si", 0.9988, 0.5047, 0.6184], ["Si", 0.162, 0.8366, 0.6176], ["Si", 0.9941, 0.9992, 0.6157], ["Si", 0.162, 0.3305, 0.6175], ["Si", 0.3319, 0.6654, 0.6175], ["Si", 0.3284, 0.1649, 0.6169], ["Si", 0.4928, 0.4963, 0.616], ["Si", 0.6579, 0.8302, 0.6143], ["Si", 0.4947, 0.0008, 0.6176], ["Si", 0.6625, 0.3335, 0.6165], ["Si", 0.8274, 0.672, 0.6191], ["Si", 0.8293, 0.1717, 0.6151], ["C", 0.1651, 0.6689, 0.6036], ["C", 0.3301, 0.0006, 0.6028], ["C", 0.1622, 0.1656, 0.6026], ["C", 0.3271, 0.4969, 0.6027], ["C", 0.4945, 0.8345, 0.6024], ["C", 0.496, 0.3312, 0.6029], ["C", 0.6609, 0.6649, 0.6022], ["C", 0.8278, 0.0012, 0.6027], ["C", 0.6619, 0.1672, 0.6025], ["C", 0.8303, 0.503, 0.6041], ["C", 0.9946, 0.8336, 0.6029], ["C", 0.9984, 0.3364, 0.6032], ["Si", 0.1663, 0.667, 0.5607], ["Si", 0.3328, 0.9999, 0.5603], ["Si", 0.1661, 0.1666, 0.56], ["Si", 0.3318, 0.4993, 0.5602], ["Si", 0.4984, 0.8335, 0.56], ["Si", 0.4994, 0.3328, 0.5601], ["Si", 0.666, 0.666, 0.5599], ["Si", 0.8325, 0.0003, 0.5598], ["Si", 0.6656, 0.1668, 0.5599], ["Si", 0.8331, 0.501, 0.5608], ["Si", 0.999, 0.8329, 0.5603], ["Si", 0.0002, 0.3345, 0.5603], ["C", 0.1667, 0.5, 0.546], ["C", 0.3333, 0.8333, 0.546], ["C", 0.1667, 1.0, 0.546], ["C", 0.3333, 0.3333, 0.546], ["C", 0.5, 0.6667, 0.546], ["C", 0.5, 0.1667, 0.546], ["C", 0.6667, 0.5, 0.546], ["C", 0.8333, 0.8333, 0.546], ["C", 0.6667, 1.0, 0.546], ["C", 0.8333, 0.3333, 0.546], ["C", 0.0, 0.6667, 0.546], ["C", 0.0, 0.1667, 0.546], ["Si", 0.1667, 0.5, 0.5034], ["Si", 0.3333, 0.8333, 0.5034], ["Si", 0.1667, 1.0, 0.5034], ["Si", 0.3333, 0.3333, 0.5034], ["Si", 0.5, 0.6667, 0.5034], ["Si", 0.5, 0.1667, 0.5034], ["Si", 0.6667, 0.5, 0.5034], ["Si", 0.8333, 0.8333, 0.5034], ["Si", 0.6667, 1.0, 0.5034], ["Si", 0.8333, 0.3333, 0.5034], ["Si", 0.0, 0.6667, 0.5034], ["Si", 0.0, 0.1667, 0.5034], ["C", 0.1667, 0.6667, 0.4892], ["C", 0.3333, 0.0, 0.4892], ["C", 0.1667, 0.1667, 0.4892], ["C", 0.3333, 0.5, 0.4892], ["C", 0.5, 0.8333, 0.4892], ["C", 0.5, 0.3333, 0.4892], ["C", 0.6667, 0.6667, 0.4892], ["C", 0.8333, 0.0, 0.4892], ["C", 0.6667, 0.1667, 0.4892], ["C", 0.8333, 0.5, 0.4892], ["C", 0.0, 0.8333, 0.4892], ["C", 0.0, 0.3333, 0.4892], ["Si", 0.1667, 0.6667, 0.4467], ["Si", 0.3333, 0.0, 0.4467], ["Si", 0.1667, 0.1667, 0.4467], ["Si", 0.3333, 0.5, 0.4467], ["Si", 0.5, 0.8333, 0.4467], ["Si", 0.5, 0.3333, 0.4467], ["Si", 0.6667, 0.6667, 0.4467], ["Si", 0.8333, 0.0, 0.4467], ["Si", 0.6667, 0.1667, 0.4467], ["Si", 0.8333, 0.5, 0.4467], ["Si", 0.0, 0.8333, 0.4467], ["Si", 0.0, 0.3333, 0.4467], ["C", 1.0, 0.5, 0.4327], ["C", 0.1667, 0.8333, 0.4327], ["C", 0.0, 0.0, 0.4327], ["C", 0.1667, 0.3333, 0.4327], ["C", 0.3333, 0.6667, 0.4327], ["C", 0.3333, 0.1667, 0.4327], ["C", 0.5, 0.5, 0.4327], ["C", 0.6667, 0.8333, 0.4327], ["C", 0.5, 1.0, 0.4327], ["C", 0.6667, 0.3333, 0.4327], ["C", 0.8333, 0.6667, 0.4327], ["C", 0.8333, 0.1667, 0.4327], ["Si", 1.0, 0.5, 0.39], ["Si", 0.1667, 0.8333, 0.39], ["Si", 0.0, 0.0, 0.39], ["Si", 0.1667, 0.3333, 0.39], ["Si", 0.3333, 0.6667, 0.39], ["Si", 0.3333, 0.1667, 0.39], ["Si", 0.5, 0.5, 0.39], ["Si", 0.6667, 0.8333, 0.39], ["Si", 0.5, 1.0, 0.39], ["Si", 0.6667, 0.3333, 0.39], ["Si", 0.8333, 0.6667, 0.39], ["Si", 0.8333, 0.1667, 0.39], ["C", 0.1667, 0.6667, 0.3759], ["C", 0.3333, 0.0, 0.3759], ["C", 0.1667, 0.1667, 0.3759], ["C", 0.3333, 0.5, 0.3759], ["C", 0.5, 0.8333, 0.3759], ["C", 0.5, 0.3333, 0.3759], ["C", 0.6667, 0.6667, 0.3759], ["C", 0.8333, 0.0, 0.3759], ["C", 0.6667, 0.1667, 0.3759], ["C", 0.8333, 0.5, 0.3759], ["C", 0.0, 0.8333, 0.3759], ["C", 0.0, 0.3333, 0.3759], ["H", 0.1667, 0.6667, 0.3518], ["H", 0.3333, 0.0, 0.3518], ["H", 0.1667, 0.1667, 0.3518], ["H", 0.3333, 0.5, 0.3518], ["H", 0.5, 0.8333, 0.3518], ["H", 0.5, 0.3333, 0.3518], ["H", 0.6667, 0.6667, 0.3518], ["H", 0.8333, 0.0, 0.3518], ["H", 0.6667, 0.1667, 0.3518], ["H", 0.8333, 0.5, 0.3518], ["H", 0.0, 0.8333, 0.3518], ["H", 0.0, 0.3333, 0.3518], ["Si", 0.0047, 0.5001, 0.0008], ["Si", 0.17, 0.8346, 0.0012], ["Si", 0.004, 0.0018, 0.9994], ["Si", 0.1722, 0.3341, 0.0003], ["Si", 0.3349, 0.6663, 0.0005], ["Si", 0.3376, 0.1662, 0.0008], ["Si", 0.5044, 0.5, 0.9994], ["Si", 0.6694, 0.8313, 0.9975], ["Si", 0.5016, 0.9995, 0.0007], ["Si", 0.6715, 0.337, 0.0006], ["Si", 0.8378, 0.6689, 0.0005], ["Si", 0.8357, 0.1662, 0.999], ["C", 0.1684, 0.6665, 0.0146], ["C", 0.3366, 0.0002, 0.0148], ["C", 0.1693, 0.1666, 0.0141], ["C", 0.337, 0.4999, 0.0139], ["C", 0.504, 0.8334, 0.0138], ["C", 0.5038, 0.334, 0.0142], ["C", 0.6703, 0.6673, 0.0136], ["C", 0.8355, 1.0, 0.0126], ["C", 0.6703, 0.1682, 0.0136], ["C", 0.8381, 0.5025, 0.0141], ["C", 0.002, 0.8354, 0.0142], ["C", 0.0028, 0.332, 0.0136], ["Si", 0.1669, 0.6666, 0.0569], ["Si", 0.334, 1.0, 0.057], ["Si", 0.1668, 0.1665, 0.0567], ["Si", 0.3341, 0.4999, 0.0566], ["Si", 0.5011, 0.8333, 0.0564], ["Si", 0.5007, 0.3336, 0.0567], ["Si", 0.6672, 0.6671, 0.0563], ["Si", 0.8334, 0.9998, 0.056], ["Si", 0.6674, 0.1668, 0.0565], ["Si", 0.8341, 0.5007, 0.0568], ["Si", 0.9999, 0.8339, 0.0568], ["Si", 0.0003, 0.3328, 0.0566], ["C", 0.1667, 0.5, 0.0707], ["C", 0.3333, 0.8333, 0.0707], ["C", 0.1667, 1.0, 0.0707], ["C", 0.3333, 0.3333, 0.0707], ["C", 0.5, 0.6667, 0.0707], ["C", 0.5, 0.1667, 0.0707], ["C", 0.6667, 0.5, 0.0707], ["C", 0.8333, 0.8333, 0.0707], ["C", 0.6667, 1.0, 0.0707], ["C", 0.8333, 0.3333, 0.0707], ["C", 0.0, 0.6667, 0.0707], ["C", 0.0, 0.1667, 0.0707], ["Si", 0.1667, 0.5, 0.1133], ["Si", 0.3333, 0.8333, 0.1133], ["Si", 0.1667, 1.0, 0.1133], ["Si", 0.3333, 0.3333, 0.1133], ["Si", 0.5, 0.6667, 0.1133], ["Si", 0.5, 0.1667, 0.1133], ["Si", 0.6667, 0.5, 0.1133], ["Si", 0.8333, 0.8333, 0.1133], ["Si", 0.6667, 1.0, 0.1133], ["Si", 0.8333, 0.3333, 0.1133], ["Si", 0.0, 0.6667, 0.1133], ["Si", 0.0, 0.1667, 0.1133], ["C", 0.1667, 0.6667, 0.1275], ["C", 0.3333, 0.0, 0.1275], ["C", 0.1667, 0.1667, 0.1275], ["C", 0.3333, 0.5, 0.1275], ["C", 0.5, 0.8333, 0.1275], ["C", 0.5, 0.3333, 0.1275], ["C", 0.6667, 0.6667, 0.1275], ["C", 0.8333, 0.0, 0.1275], ["C", 0.6667, 0.1667, 0.1275], ["C", 0.8333, 0.5, 0.1275], ["C", 0.0, 0.8333, 0.1275], ["C", 0.0, 0.3333, 0.1275], ["Si", 0.1667, 0.6667, 0.17], ["Si", 0.3333, 0.0, 0.17], ["Si", 0.1667, 0.1667, 0.17], ["Si", 0.3333, 0.5, 0.17], ["Si", 0.5, 0.8333, 0.17], ["Si", 0.5, 0.3333, 0.17], ["Si", 0.6667, 0.6667, 0.17], ["Si", 0.8333, 0.0, 0.17], ["Si", 0.6667, 0.1667, 0.17], ["Si", 0.8333, 0.5, 0.17], ["Si", 0.0, 0.8333, 0.17], ["Si", 0.0, 0.3333, 0.17], ["C", 1.0, 0.5, 0.184], ["C", 0.1667, 0.8333, 0.184], ["C", 0.0, 0.0, 0.184], ["C", 0.1667, 0.3333, 0.184], ["C", 0.3333, 0.6667, 0.184], ["C", 0.3333, 0.1667, 0.184], ["C", 0.5, 0.5, 0.184], ["C", 0.6667, 0.8333, 0.184], ["C", 0.5, 1.0, 0.184], ["C", 0.6667, 0.3333, 0.184], ["C", 0.8333, 0.6667, 0.184], ["C", 0.8333, 0.1667, 0.184], ["Si", 1.0, 0.5, 0.2266], ["Si", 0.1667, 0.8333, 0.2266], ["Si", 0.0, 0.0, 0.2266], ["Si", 0.1667, 0.3333, 0.2266], ["Si", 0.3333, 0.6667, 0.2266], ["Si", 0.3333, 0.1667, 0.2266], ["Si", 0.5, 0.5, 0.2266], ["Si", 0.6667, 0.8333, 0.2266], ["Si", 0.5, 1.0, 0.2266], ["Si", 0.6667, 0.3333, 0.2266], ["Si", 0.8333, 0.6667, 0.2266], ["Si", 0.8333, 0.1667, 0.2266], ["C", 0.1667, 0.6667, 0.2408], ["C", 0.3333, 0.0, 0.2408], ["C", 0.1667, 0.1667, 0.2408], ["C", 0.3333, 0.5, 0.2408], ["C", 0.5, 0.8333, 0.2408], ["C", 0.5, 0.3333, 0.2408], ["C", 0.6667, 0.6667, 0.2408], ["C", 0.8333, 0.0, 0.2408], ["C", 0.6667, 0.1667, 0.2408], ["C", 0.8333, 0.5, 0.2408], ["C", 0.0, 0.8333, 0.2408], ["C", 0.0, 0.3333, 0.2408], ["H", 0.1667, 0.6667, 0.2649], ["H", 0.3333, 0.0, 0.2649], ["H", 0.1667, 0.1667, 0.2649], ["H", 0.3333, 0.5, 0.2649], ["H", 0.5, 0.8333, 0.2649], ["H", 0.5, 0.3333, 0.2649], ["H", 0.6667, 0.6667, 0.2649], ["H", 0.8333, 0.0, 0.2649], ["H", 0.6667, 0.1667, 0.2649], ["H", 0.8333, 0.5, 0.2649], ["H", 0.0, 0.8333, 0.2649], ["H", 0.0, 0.3333, 0.2649], ["N", 0.8659, 0.2293, 0.7691], ["O", 0.003, 0.4897, 0.9634], ["O", 0.6872, 0.3458, 0.9634], ["O", 0.2, 0.0039, 0.9069], ["Hf", 0.8014, 0.0005, 0.6765], ["Hf", 0.1898, 0.8045, 0.8781], ["O", 0.0103, 0.0048, 0.9613], ["Hf", 0.92, 0.4254, 0.7482], ["O", 0.7313, 0.2031, 0.8439], ["O", 0.2, 0.1034, 0.7799], ["O", 0.3466, 0.7909, 0.901], ["Hf", 0.8139, 0.5097, 0.6788], ["O", 0.3904, 0.9873, 0.8561], ["O", 0.3324, 0.7978, 0.7342], ["N", 0.5154, 0.6688, 0.9046], ["O", 0.9827, 0.0052, 0.6534], ["O", 0.0523, 0.8254, 0.8503], ["O", 0.5605, 0.1845, 0.8963], ["La", 0.0711, 0.1985, 0.7538], ["O", 0.6616, 0.3267, 0.6546], ["Hf", 0.3973, 0.8426, 0.8172], ["Hf", 0.485, 0.3666, 0.7267], ["O", 0.8116, 0.0175, 0.8754], ["O", 0.8154, 0.3258, 0.7047], ["La", 0.3155, 0.994, 0.7528], ["O", 0.5405, 0.3219, 0.849], ["La", 0.7588, 0.7971, 0.8538], ["N", 0.2202, 0.6854, 0.8445], ["O", 0.6339, 0.6026, 0.8195], ["O", 0.8856, 0.5061, 0.8432], ["Hf", 0.7323, 0.378, 0.8707], ["O", 0.6613, 0.0191, 0.705], ["O", 0.0872, 0.9575, 0.7142], ["Hf", 0.3789, 0.1674, 0.8735], ["O", 0.8476, 0.6698, 0.9621], ["N", 0.9991, 0.5052, 0.6575], ["N", 0.4912, 0.1816, 0.7204], ["N", 0.6631, 0.5312, 0.7072], ["O", 0.164, 0.8387, 0.965], ["Hf", 0.4768, 0.8044, 0.9349], ["La", 0.2209, 0.7251, 0.6857], ["La", 0.6061, 0.8609, 0.7474], ["O", 0.2823, 0.4418, 0.8476], ["N", 0.1099, 0.4601, 0.7208], ["La", 0.392, 0.3819, 0.8122], ["O", 0.3354, 0.1679, 0.9643], ["O", 0.5154, 0.5023, 0.9629], ["O", 0.8462, 0.8251, 0.912], ["O", 0.5266, 0.4446, 0.7674], ["O", 0.3459, 0.6657, 0.6539], ["O", 0.1599, 0.847, 0.6538], ["Hf", 0.8925, 0.774, 0.7182], ["O", 0.1742, 0.3308, 0.9626], ["O", 0.4596, 0.6329, 0.7206], ["Hf", 0.0965, 0.9656, 0.8152], ["O", 0.9787, 0.1463, 0.7012], ["O", 0.6533, 0.8272, 0.6518], ["Hf", 0.5854, 0.6419, 0.6824], ["N", 0.67, 0.8236, 0.9585], ["Hf", 0.6071, 0.1602, 0.6878], ["Hf", 0.7172, 0.2237, 0.797], ["O", 0.5059, 0.0029, 0.9635], ["Hf", 0.3457, 0.6177, 0.8732], ["La", 0.0415, 0.2191, 0.8596], ["Hf", 0.8694, 0.5213, 0.9325], ["Hf", 0.273, 0.583, 0.7521], ["O", 0.2225, 0.1438, 0.8435], ["O", 0.2219, 0.8626, 0.7996], ["Hf", 0.0456, 0.6454, 0.8155], ["O", 0.8252, 0.1768, 0.6532], ["N", 0.846, 0.3406, 0.91], ["Hf", 0.0414, 0.3632, 0.9302], ["O", 0.3525, 0.2985, 0.9014], ["O", 0.8349, 0.1669, 0.9609], ["O", 0.7509, 0.8342, 0.7044], ["O", 0.1481, 0.3108, 0.6553], ["O", 0.9389, 0.7439, 0.7986], ["N", 0.5366, 0.8267, 0.8475], ["O", 0.2726, 0.2744, 0.7149], ["Hf", 0.8309, 0.0003, 0.9253], ["O", 0.7905, 0.7678, 0.7558], ["Hf", 0.0104, 0.3503, 0.6832], ["Hf", 0.6452, 0.6401, 0.9314], ["O", 0.4825, 0.4912, 0.6526], ["Hf", 0.1625, 0.1306, 0.6824], ["Hf", 0.6111, 0.0157, 0.8705], ["O", 0.7113, 0.5117, 0.9043], ["Hf", 0.0397, 0.85, 0.9337], ["O", 0.9531, 0.6237, 0.7165], ["O", 0.5299, 0.0363, 0.7882], ["O", 0.3313, 0.6677, 0.9643], ["O", 0.4243, 0.7263, 0.7842], ["O", 0.1734, 0.4805, 0.8995], ["O", 0.2443, 0.4077, 0.7743], ["Hf", 0.6539, 0.1754, 0.9351], ["O", 0.3155, 0.1624, 0.6538], ["N", 0.8094, 0.6728, 0.6577], ["N", 0.6413, 0.9985, 0.9154], ["N", 0.0294, 0.6858, 0.9099], ["Hf", 0.7334, 0.5942, 0.7837], ["N", 0.773, 0.4237, 0.78], ["O", 0.498, 0.0131, 0.6546], ["Hf", 0.2192, 0.1979, 0.9333], ["N", 0.0315, 0.1795, 0.9128], ["O", 0.9376, 0.004, 0.8233], ["O", 0.0919, 0.5703, 0.7764]]}, "structure_after_r2scan": {"lattice_angstrom": [[9.228, 5.328, 0.0], [-9.228, 5.328, 0.0], [0.0, 0.0, 44.437]], "sites_fractional": [["Si", 0.0006, 0.5045, 0.6184], ["Si", 0.1635, 0.8373, 0.6173], ["Si", 0.9958, 0.999, 0.6155], ["Si", 0.1635, 0.3301, 0.6173], ["Si", 0.333, 0.6659, 0.6173], ["Si", 0.33, 0.1653, 0.6166], ["Si", 0.4941, 0.4971, 0.6161], ["Si", 0.6592, 0.8302, 0.6145], ["Si", 0.4957, 0.0008, 0.6174], ["Si", 0.6637, 0.3333, 0.6165], ["Si", 0.828, 0.6709, 0.6188], ["Si", 0.8298, 0.1705, 0.6152], ["C", 0.1662, 0.6693, 0.6035], ["C", 0.3313, 0.0009, 0.6025], ["C", 0.1636, 0.1655, 0.6024], ["C", 0.3282, 0.4972, 0.6027], ["C", 0.496, 0.8346, 0.6024], ["C", 0.4974, 0.3321, 0.6029], ["C", 0.6616, 0.6651, 0.6021], ["C", 0.829, 0.0008, 0.6026], ["C", 0.663, 0.1672, 0.6024], ["C", 0.8313, 0.5023, 0.604], ["C", 0.9956, 0.8333, 0.6027], ["C", 0.9991, 0.3355, 0.6032], ["Si", 0.1666, 0.6671, 0.5607], ["Si", 0.333, 0.9999, 0.5602], ["Si", 0.1663, 0.1664, 0.56], ["Si", 0.332, 0.4993, 0.5602], ["Si", 0.4987, 0.8335, 0.56], ["Si", 0.4996, 0.3329, 0.5602], ["Si", 0.6659, 0.666, 0.56], ["Si", 0.8326, 0.0001, 0.5598], ["Si", 0.6657, 0.1667, 0.5599], ["Si", 0.8333, 0.5008, 0.5608], ["Si", 0.999, 0.8328, 0.5603], ["Si", 0.0003, 0.3343, 0.5603], ["C", 0.1667, 0.5, 0.546], ["C", 0.3333, 0.8333, 0.546], ["C", 0.1667, 1.0, 0.546], ["C", 0.3333, 0.3333, 0.546], ["C", 0.5, 0.6667, 0.546], ["C", 0.5, 0.1667, 0.546], ["C", 0.6667, 0.5, 0.546], ["C", 0.8333, 0.8333, 0.546], ["C", 0.6667, 1.0, 0.546], ["C", 0.8333, 0.3333, 0.546], ["C", 0.0, 0.6667, 0.546], ["C", 0.0, 0.1667, 0.546], ["Si", 0.1667, 0.5, 0.5034], ["Si", 0.3333, 0.8333, 0.5034], ["Si", 0.1667, 1.0, 0.5034], ["Si", 0.3333, 0.3333, 0.5034], ["Si", 0.5, 0.6667, 0.5034], ["Si", 0.5, 0.1667, 0.5034], ["Si", 0.6667, 0.5, 0.5034], ["Si", 0.8333, 0.8333, 0.5034], ["Si", 0.6667, 1.0, 0.5034], ["Si", 0.8333, 0.3333, 0.5034], ["Si", 0.0, 0.6667, 0.5034], ["Si", 0.0, 0.1667, 0.5034], ["C", 0.1667, 0.6667, 0.4892], ["C", 0.3333, 0.0, 0.4892], ["C", 0.1667, 0.1667, 0.4892], ["C", 0.3333, 0.5, 0.4892], ["C", 0.5, 0.8333, 0.4892], ["C", 0.5, 0.3333, 0.4892], ["C", 0.6667, 0.6667, 0.4892], ["C", 0.8333, 0.0, 0.4892], ["C", 0.6667, 0.1667, 0.4892], ["C", 0.8333, 0.5, 0.4892], ["C", 0.0, 0.8333, 0.4892], ["C", 0.0, 0.3333, 0.4892], ["Si", 0.1667, 0.6667, 0.4467], ["Si", 0.3333, 0.0, 0.4467], ["Si", 0.1667, 0.1667, 0.4467], ["Si", 0.3333, 0.5, 0.4467], ["Si", 0.5, 0.8333, 0.4467], ["Si", 0.5, 0.3333, 0.4467], ["Si", 0.6667, 0.6667, 0.4467], ["Si", 0.8333, 0.0, 0.4467], ["Si", 0.6667, 0.1667, 0.4467], ["Si", 0.8333, 0.5, 0.4467], ["Si", 0.0, 0.8333, 0.4467], ["Si", 0.0, 0.3333, 0.4467], ["C", 1.0, 0.5, 0.4327], ["C", 0.1667, 0.8333, 0.4327], ["C", 0.0, 0.0, 0.4327], ["C", 0.1667, 0.3333, 0.4327], ["C", 0.3333, 0.6667, 0.4327], ["C", 0.3333, 0.1667, 0.4327], ["C", 0.5, 0.5, 0.4327], ["C", 0.6667, 0.8333, 0.4327], ["C", 0.5, 1.0, 0.4327], ["C", 0.6667, 0.3333, 0.4327], ["C", 0.8333, 0.6667, 0.4327], ["C", 0.8333, 0.1667, 0.4327], ["Si", 1.0, 0.5, 0.39], ["Si", 0.1667, 0.8333, 0.39], ["Si", 0.0, 0.0, 0.39], ["Si", 0.1667, 0.3333, 0.39], ["Si", 0.3333, 0.6667, 0.39], ["Si", 0.3333, 0.1667, 0.39], ["Si", 0.5, 0.5, 0.39], ["Si", 0.6667, 0.8333, 0.39], ["Si", 0.5, 1.0, 0.39], ["Si", 0.6667, 0.3333, 0.39], ["Si", 0.8333, 0.6667, 0.39], ["Si", 0.8333, 0.1667, 0.39], ["C", 0.1667, 0.6667, 0.3759], ["C", 0.3333, 0.0, 0.3759], ["C", 0.1667, 0.1667, 0.3759], ["C", 0.3333, 0.5, 0.3759], ["C", 0.5, 0.8333, 0.3759], ["C", 0.5, 0.3333, 0.3759], ["C", 0.6667, 0.6667, 0.3759], ["C", 0.8333, 0.0, 0.3759], ["C", 0.6667, 0.1667, 0.3759], ["C", 0.8333, 0.5, 0.3759], ["C", 0.0, 0.8333, 0.3759], ["C", 0.0, 0.3333, 0.3759], ["H", 0.1667, 0.6667, 0.3518], ["H", 0.3333, 0.0, 0.3518], ["H", 0.1667, 0.1667, 0.3518], ["H", 0.3333, 0.5, 0.3518], ["H", 0.5, 0.8333, 0.3518], ["H", 0.5, 0.3333, 0.3518], ["H", 0.6667, 0.6667, 0.3518], ["H", 0.8333, 0.0, 0.3518], ["H", 0.6667, 0.1667, 0.3518], ["H", 0.8333, 0.5, 0.3518], ["H", 0.0, 0.8333, 0.3518], ["H", 0.0, 0.3333, 0.3518], ["Si", 0.0047, 0.4987, 0.0007], ["Si", 0.1698, 0.8336, 0.0011], ["Si", 0.0039, 0.0004, 0.9994], ["Si", 0.1724, 0.3334, 0.0002], ["Si", 0.3344, 0.6655, 0.0005], ["Si", 0.3376, 0.1654, 0.0008], ["Si", 0.5041, 0.4987, 0.9995], ["Si", 0.669, 0.8294, 0.9973], ["Si", 0.5007, 0.9978, 0.0006], ["Si", 0.6709, 0.3354, 0.0005], ["Si", 0.8377, 0.6671, 0.0004], ["Si", 0.8358, 0.1649, 0.999], ["C", 0.1681, 0.6656, 0.0146], ["C", 0.3363, 0.9992, 0.0148], ["C", 0.1694, 0.1659, 0.014], ["C", 0.3369, 0.4993, 0.0139], ["C", 0.5036, 0.8323, 0.0138], ["C", 0.5036, 0.333, 0.0142], ["C", 0.6702, 0.6658, 0.0136], ["C", 0.8354, 0.9987, 0.0125], ["C", 0.6699, 0.1668, 0.0135], ["C", 0.838, 0.5009, 0.0141], ["C", 0.0018, 0.8341, 0.0142], ["C", 0.0029, 0.331, 0.0135], ["Si", 0.1667, 0.6664, 0.0568], ["Si", 0.3339, 0.9998, 0.0569], ["Si", 0.1667, 0.1663, 0.0566], ["Si", 0.3341, 0.4997, 0.0565], ["Si", 0.501, 0.8331, 0.0563], ["Si", 0.5007, 0.3334, 0.0566], ["Si", 0.6672, 0.6668, 0.0562], ["Si", 0.8333, 0.9994, 0.0559], ["Si", 0.6672, 0.1665, 0.0564], ["Si", 0.834, 0.5004, 0.0567], ["Si", 0.9998, 0.8336, 0.0567], ["Si", 0.0004, 0.3325, 0.0564], ["C", 0.1667, 0.5, 0.0707], ["C", 0.3333, 0.8333, 0.0707], ["C", 0.1667, 1.0, 0.0707], ["C", 0.3333, 0.3333, 0.0707], ["C", 0.5, 0.6667, 0.0707], ["C", 0.5, 0.1667, 0.0707], ["C", 0.6667, 0.5, 0.0707], ["C", 0.8333, 0.8333, 0.0707], ["C", 0.6667, 1.0, 0.0707], ["C", 0.8333, 0.3333, 0.0707], ["C", 0.0, 0.6667, 0.0707], ["C", 0.0, 0.1667, 0.0707], ["Si", 0.1667, 0.5, 0.1133], ["Si", 0.3333, 0.8333, 0.1133], ["Si", 0.1667, 1.0, 0.1133], ["Si", 0.3333, 0.3333, 0.1133], ["Si", 0.5, 0.6667, 0.1133], ["Si", 0.5, 0.1667, 0.1133], ["Si", 0.6667, 0.5, 0.1133], ["Si", 0.8333, 0.8333, 0.1133], ["Si", 0.6667, 1.0, 0.1133], ["Si", 0.8333, 0.3333, 0.1133], ["Si", 0.0, 0.6667, 0.1133], ["Si", 0.0, 0.1667, 0.1133], ["C", 0.1667, 0.6667, 0.1275], ["C", 0.3333, 0.0, 0.1275], ["C", 0.1667, 0.1667, 0.1275], ["C", 0.3333, 0.5, 0.1275], ["C", 0.5, 0.8333, 0.1275], ["C", 0.5, 0.3333, 0.1275], ["C", 0.6667, 0.6667, 0.1275], ["C", 0.8333, 0.0, 0.1275], ["C", 0.6667, 0.1667, 0.1275], ["C", 0.8333, 0.5, 0.1275], ["C", 0.0, 0.8333, 0.1275], ["C", 0.0, 0.3333, 0.1275], ["Si", 0.1667, 0.6667, 0.17], ["Si", 0.3333, 0.0, 0.17], ["Si", 0.1667, 0.1667, 0.17], ["Si", 0.3333, 0.5, 0.17], ["Si", 0.5, 0.8333, 0.17], ["Si", 0.5, 0.3333, 0.17], ["Si", 0.6667, 0.6667, 0.17], ["Si", 0.8333, 0.0, 0.17], ["Si", 0.6667, 0.1667, 0.17], ["Si", 0.8333, 0.5, 0.17], ["Si", 0.0, 0.8333, 0.17], ["Si", 0.0, 0.3333, 0.17], ["C", 1.0, 0.5, 0.184], ["C", 0.1667, 0.8333, 0.184], ["C", 0.0, 0.0, 0.184], ["C", 0.1667, 0.3333, 0.184], ["C", 0.3333, 0.6667, 0.184], ["C", 0.3333, 0.1667, 0.184], ["C", 0.5, 0.5, 0.184], ["C", 0.6667, 0.8333, 0.184], ["C", 0.5, 1.0, 0.184], ["C", 0.6667, 0.3333, 0.184], ["C", 0.8333, 0.6667, 0.184], ["C", 0.8333, 0.1667, 0.184], ["Si", 1.0, 0.5, 0.2266], ["Si", 0.1667, 0.8333, 0.2266], ["Si", 0.0, 0.0, 0.2266], ["Si", 0.1667, 0.3333, 0.2266], ["Si", 0.3333, 0.6667, 0.2266], ["Si", 0.3333, 0.1667, 0.2266], ["Si", 0.5, 0.5, 0.2266], ["Si", 0.6667, 0.8333, 0.2266], ["Si", 0.5, 1.0, 0.2266], ["Si", 0.6667, 0.3333, 0.2266], ["Si", 0.8333, 0.6667, 0.2266], ["Si", 0.8333, 0.1667, 0.2266], ["C", 0.1667, 0.6667, 0.2408], ["C", 0.3333, 0.0, 0.2408], ["C", 0.1667, 0.1667, 0.2408], ["C", 0.3333, 0.5, 0.2408], ["C", 0.5, 0.8333, 0.2408], ["C", 0.5, 0.3333, 0.2408], ["C", 0.6667, 0.6667, 0.2408], ["C", 0.8333, 0.0, 0.2408], ["C", 0.6667, 0.1667, 0.2408], ["C", 0.8333, 0.5, 0.2408], ["C", 0.0, 0.8333, 0.2408], ["C", 0.0, 0.3333, 0.2408], ["H", 0.1667, 0.6667, 0.2649], ["H", 0.3333, 0.0, 0.2649], ["H", 0.1667, 0.1667, 0.2649], ["H", 0.3333, 0.5, 0.2649], ["H", 0.5, 0.8333, 0.2649], ["H", 0.5, 0.3333, 0.2649], ["H", 0.6667, 0.6667, 0.2649], ["H", 0.8333, 0.0, 0.2649], ["H", 0.6667, 0.1667, 0.2649], ["H", 0.8333, 0.5, 0.2649], ["H", 0.0, 0.8333, 0.2649], ["H", 0.0, 0.3333, 0.2649], ["N", 0.8728, 0.2289, 0.7689], ["O", 0.0031, 0.4874, 0.9634], ["O", 0.6862, 0.3433, 0.9633], ["O", 0.2026, 0.0027, 0.907], ["Hf", 0.8078, 0.9997, 0.6766], ["Hf", 0.1896, 0.7984, 0.8777], ["O", 0.0101, 0.0026, 0.9612], ["Hf", 0.9292, 0.428, 0.7477], ["O", 0.7393, 0.2012, 0.844], ["O", 0.2042, 0.1017, 0.7796], ["O", 0.3471, 0.7863, 0.9007], ["Hf", 0.819, 0.5106, 0.6786], ["O", 0.392, 0.9831, 0.8559], ["O", 0.3388, 0.8007, 0.7334], ["N", 0.5134, 0.6641, 0.9052], ["O", 0.9863, 0.0051, 0.653], ["O", 0.0546, 0.8263, 0.8506], ["O", 0.5632, 0.1804, 0.8964], ["La", 0.0804, 0.2021, 0.7531], ["O", 0.6662, 0.328, 0.6544], ["Hf", 0.4012, 0.84, 0.8175], ["Hf", 0.4897, 0.365, 0.7264], ["O", 0.8147, 0.0154, 0.876], ["O", 0.8219, 0.326, 0.7044], ["La", 0.3251, 0.9948, 0.7533], ["O", 0.5438, 0.3156, 0.8488], ["La", 0.7683, 0.7968, 0.8543], ["N", 0.222, 0.6821, 0.8438], ["O", 0.6378, 0.5983, 0.8201], ["O", 0.8924, 0.5062, 0.8441], ["Hf", 0.7365, 0.3759, 0.871], ["O", 0.6662, 0.0185, 0.7047], ["O", 0.0892, 0.9533, 0.7142], ["Hf", 0.3828, 0.1627, 0.8738], ["O", 0.848, 0.6674, 0.9622], ["N", 0.0029, 0.5055, 0.6575], ["N", 0.4971, 0.1821, 0.7195], ["N", 0.6696, 0.5329, 0.7076], ["O", 0.1652, 0.8388, 0.965], ["Hf", 0.4763, 0.8027, 0.9351], ["La", 0.2226, 0.728, 0.6854], ["La", 0.6128, 0.8682, 0.7476], ["O", 0.2849, 0.4418, 0.8466], ["N", 0.116, 0.4586, 0.7207], ["La", 0.3969, 0.3779, 0.8127], ["O", 0.3376, 0.1669, 0.9643], ["O", 0.5145, 0.4992, 0.9629], ["O", 0.8467, 0.8215, 0.912], ["O", 0.5364, 0.4272, 0.7681], ["O", 0.3454, 0.6666, 0.6537], ["O", 0.1624, 0.8496, 0.6535], ["Hf", 0.8939, 0.7703, 0.72], ["O", 0.1747, 0.3298, 0.9626], ["O", 0.4665, 0.635, 0.7206], ["Hf", 0.1016, 0.9641, 0.8151], ["O", 0.9848, 0.1468, 0.7009], ["O", 0.6573, 0.8282, 0.6518], ["Hf", 0.5912, 0.6439, 0.6825], ["N", 0.67, 0.8205, 0.9584], ["Hf", 0.6141, 0.1604, 0.687], ["Hf", 0.7277, 0.2252, 0.7974], ["O", 0.5048, 0.9994, 0.9635], ["Hf", 0.3486, 0.615, 0.8733], ["La", 0.052, 0.2198, 0.8605], ["Hf", 0.8694, 0.5192, 0.9328], ["Hf", 0.2827, 0.5847, 0.7514], ["O", 0.2305, 0.1425, 0.8429], ["O", 0.2256, 0.8609, 0.7995], ["Hf", 0.0466, 0.6394, 0.8144], ["O", 0.8259, 0.174, 0.6532], ["N", 0.846, 0.3381, 0.9105], ["Hf", 0.0427, 0.3618, 0.9301], ["O", 0.3517, 0.2945, 0.9009], ["O", 0.8346, 0.1645, 0.9609], ["O", 0.7593, 0.8345, 0.7044], ["O", 0.1503, 0.3095, 0.6548], ["O", 0.9431, 0.7431, 0.7986], ["N", 0.5411, 0.8247, 0.8476], ["O", 0.2782, 0.2732, 0.714], ["Hf", 0.8315, 0.9961, 0.9258], ["O", 0.7882, 0.7654, 0.7569], ["Hf", 0.0155, 0.35, 0.6829], ["Hf", 0.6443, 0.6352, 0.9314], ["O", 0.4865, 0.4939, 0.6527], ["Hf", 0.1661, 0.1263, 0.6823], ["Hf", 0.6166, 0.0138, 0.8707], ["O", 0.7125, 0.5098, 0.9039], ["Hf", 0.0427, 0.8491, 0.9334], ["O", 0.9569, 0.6218, 0.7171], ["O", 0.5391, 0.0367, 0.7878], ["O", 0.3309, 0.6662, 0.9643], ["O", 0.4314, 0.729, 0.7838], ["O", 0.1705, 0.4736, 0.8981], ["O", 0.2598, 0.4105, 0.773], ["Hf", 0.6541, 0.1716, 0.9356], ["O", 0.3192, 0.1633, 0.6534], ["N", 0.8104, 0.6702, 0.6573], ["N", 0.6424, 0.9953, 0.9156], ["N", 0.0305, 0.6832, 0.9102], ["Hf", 0.7369, 0.5907, 0.7843], ["N", 0.794, 0.4315, 0.7818], ["O", 0.5002, 0.0129, 0.6543], ["Hf", 0.2215, 0.1963, 0.9334], ["N", 0.0324, 0.1769, 0.9132], ["O", 0.9438, 0.0041, 0.8235], ["O", 0.1022, 0.5704, 0.7758]]}, "definitions": "The barrier for holes is the channel's valence edge less the insulator's, and that for electrons is the insulator's conduction edge less the channel's. By our own rule, the glass's valence edge passes over one filled level for every 20 anions, which in oxides usually puts it 0.2 to 0.7 eV under the highest, and with nitrogen can put it further. Its conduction edge passes over up to as many empty levels that are spread over fewer than ten atoms.", "run_times": ["r²SCAN and HSE06 on the channel's crystal (8 atoms): 8 s on 16 vCPUs (Intel Xeon).", "melt, quench and vibrations of the glass with PET-MAD, 6 runs (98 atoms): 1,783 to 2,175 s each on 4 vCPUs (AMD EPYC).", "r²SCAN relaxation of the glass in the DFT code, 6 runs (98 atoms): 280 to 659 s each on 16 vCPUs (AMD EPYC, Intel Xeon).", "levels of the glass in the DFT code, once with HSE06 and twice with dielectric-dependent PBE0, 6 runs (98 atoms): 668 to 1,405 s each on 16 vCPUs (AMD EPYC, Intel Xeon).", "melt and quench of the insulator on the channel with PET-MAD, 10 runs (274 atoms): 1,277 to 2,899 s each on 16 vCPUs (AMD EPYC).", "r²SCAN relaxation of the stack in the DFT code, 10 runs (370 atoms): 274 to 670 s each on 16 vCPUs (AMD EPYC, Intel Xeon)."]}